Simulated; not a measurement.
{"formula": "Cu2Al2TeSe3", "space_group": "C2", "property": "point defect", "of": {"defect": "Al on Cu's site"}, "method": {"name": "r²SCAN supercell at one k-point, searched from several starting structures in PBEsol, corrected for its size, and set against HSE06's band edges", "program": "VASP 6.6.1, with our DFT code for the band edges and the permittivity, and pydefect 0.10.1 for the correction", "known_error": "This sort of defect wasn't checked systematically, but donors' levels deeper than 0.1 eV were 0.4 eV from measured ones on average, and anion vacancies' 0.6 eV; formation energies were 0.5 eV off for Schottky and Frenkel pairs, nearly all in halides, and a like calculation of neutral oxygen vacancies was 0.8 eV off."}, "notes": ["Charges from +2 to −2 were calculated, in a supercell of 48 atoms whose images lie 10.7 Å apart. There, at one mean-value k-point, away from Γ, VASP relaxed 20 defect structures with PBEsol, and then, with r²SCAN, the best at each charge that the defect held. A relaxation stops, often at its first step in the second functional, once it is predicted to gain under 4 meV more in the first or 8 meV in the second, and that gain is counted. One that runs out of steps may have up to 50 meV left. The size correction (after Kumagai and Oba) uses a static permittivity of 9.1 to 9.6 by axis.", "The remaining notes are on the crystal's structure and ground state.", "r²SCAN puts Cu's and Ag's filled d levels too high, so such a compound's gap is typically 0.6 to 1.1 eV too narrow, and can close."], "caution": "Some of these results are doubtful; see the notes after them.", "values": {"host_band_gap_eV": 2.09, "stable_charges": [2, 0], "further_charges_may_be_stable": true, "transition_levels": [{"charges": "+2/0", "above_valence_band_eV": 1.37, "below_conduction_band_eV": 0.72}], "formation_energy_with_fermi_level_at_valence_band_top_eV": {"+2": -0.32, "0": 2.41, "-1": 5.05, "-2": 7.08}, "formation_energy_with_fermi_level_in_mid_gap_eV": 1.77, "growth_for_these_energies": {"favours_the_defect": "most", "chemical_potentials_from_elements_at_0_K_eV": {"Al": -1.06, "Cu": 0.0}, "in_equilibrium_with": ["the phases into which the crystal would decompose, in its place", "elemental Cu", "solid CuAlSe₂ from the Materials Project", "solid CuAlTe₂ from the Materials Project", "solid Al₂TeSe₂ (structure by analogy)"]}, "opposite_growth": {"chemical_potentials_from_elements_at_0_K_eV": {"Al": -1.39, "Cu": -0.05}, "in_equilibrium_with": ["the phases into which the crystal would decompose, in its place", "solid CuAlTe₂ from the Materials Project", "solid CuTe from our own calculations"], "adds_to_formation_energy_eV": 0.27}}, "structure": {"cell": {"a": 12.59, "b": 5.707, "c": 5.71, "beta": 116.33}, "sites": [["Cu", "4c", 0.1308, 0, 0.8678], ["Al", "4c", 0.1294, 0.5241, 0.3908], ["Te", "2a", 0, 0.2559, 0], ["Se", "2b", 0, 0.7636, 0.5], ["Se", "4c", 0.25, 0.2647, 0.746]], "relaxed_in": "r²SCAN", "starting_structure": "a calculated one from the Open Quantum Materials Database"}, "ground_state": {"method": "r²SCAN", "program": "our DFT code", "energy_above_hull_meV_per_atom": 16, "magnetic_order": "none"}, "notes_on_the_results": {"notes": ["Aligned by the mean electrostatic potential, HSE06's valence-band top lies 0.64 eV below r²SCAN's, and its conduction-band bottom 0.06 eV above r²SCAN's, whose gap is 1.38 eV with the supercell's settings. These values leave out spin–orbit coupling, which narrows the ground state's gap by 0.04 eV. Unless it is said below, a deep level stays put while those edges move, so its depth changes by that edge's shift.", "The level (+2/0) takes more than one electron at once, but there the charge +1 lies 0.08 eV higher with its electron self-trapped (and its self-interaction taken out), so near that a negative U isn't shown. No negative state was found to be stable in the gap (though the crossing (0/−2) lies only 0.24 eV inside the conduction band).", "At a charge of +2, it has 3 Se at 2.43 Å and 1 Te at 2.58 Å, where Cu had 3 Se at 2.44 Å and 1 Te at 2.55 Å. At a charge of 0, it has 3 Se at 2.56 Å, 1 Al at 2.61 Å and 1 Te at 3.24 Å, where Cu had 3 Se at 2.44 Å and 1 Te at 2.55 Å, and lies 0.9 Å off the site.", "At a charge of −2 it or the atoms near it can rearrange, but the best such structure that was found misses being stable by 0.49 eV where it comes nearest: it has 2 Se at 2.56 to 2.60 Å, 2 Al at 2.61 to 2.64 Å, 1 Cu at 3.11 Å and 1 Te at 3.25 Å, where Cu had 3 Se at 2.44 Å and 1 Te at 2.55 Å (of which 1 Se is now 3.47 Å away), and lies 1.3 Å off the site, and one Al atom has moved 1.3 Å towards the defect's site.", "These energies put the crystal 16 meV per atom above its competing phases of other formulas, which is within the functional's error, so it is taken as level with them, which narrows the chemical potentials' range or fixes them.", "The following capture's numbers are only for information, and aren't settled, since one of its two states is never stable. At a charge of +1 the defect can capture a hole from the valence-band top, which frees 1.45 eV. The atoms then move, by 4.5 amu^½ Å in mass-weighted distance, and give 0.60 eV to phonons, so the emission peaks at 0.84 eV. Of that relaxation, 0.06 eV is the correction for the cell's size, mostly for the ions' polarisation beyond it. The motion and its forces are only those within the cell. By the forces that set off that motion, the phonons' mean energy is 24 meV, and so the Huang–Rhys factor is 26. That makes the band 0.28 eV wide at half its height in the cold, and 0.43 eV at 300 K. The two states' parabolas cross 0.29 eV up, which is the classical barrier to capture without light. Any error in HSE06's gap passes into these energies. This capture is at the level (+2/+1), 1.45 eV above the valence-band top and 0.65 eV below the conduction-band bottom. That isn't among the levels above, since the state at a charge of +1 misses being stable by 0.08 eV where it comes nearest. In that state the electron traps itself. 27% of its orbital is on one Al, with 38% in all on three Se nearby. The Al's 3 bonds to Se, of 2.43 Å, lengthen by 0.14 Å, and its bond to Te, of 2.58 Å, lengthens by 0.15 Å. The Al moves 0.25 Å relative to those neighbours.", "With the Fermi level at the valence-band top, the formation energy is 1.12 eV at a charge of +1. By these runs that charge is never stable.", "With the Fermi level less than 0.16 eV above the valence-band top its energy is below zero, so it would form until it had pushed the Fermi level back.", "At a charge of −1, where it isn't stable, the last carriers may be the band's own, which only so small a cell holds near the defect. Only the nearest neighbours are listed, so longer bonds may be left out."]}, "run_times": {"this_property": ["Our DFT code, r²SCAN single point (8 atoms, 48 k-points): 7 s on 4 vCPUs (Intel Xeon 6975P-C).", "Our DFT code, HSE06 single point with band energies (8 atoms, 75 k-points, bands at 2 k-points): 97 s on 16 vCPUs (AMD EPYC).", "Our DFT code, r²SCAN single point with band energies (8 atoms, 5×5×5 k-mesh, bands at 4 k-points): 20 s on 4 vCPUs (AMD EPYC).", "Our DFT code, r²SCAN DFPT Γ-point phonons, permittivity and Born charges with their ground state (8 atoms, 128 k-points, further k-points of its own for the field's response): 79 s on 16 vCPUs (AMD EPYC).", "pydefect, finite-size charge corrections, 22 runs: 2 to 4 s each on 4 vCPUs (AMD EPYC), summing to 57 s.", "Its runs, timed or not, include those on the perfect crystal, and any on an element, but not those behind its hull of competing phases."]}}